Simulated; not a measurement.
{"formula": "LiFe2I6", "space_group": "C2/c", "property": "magnetic ordering temperature, exchange couplings and magnons", "method": {"name": "r²SCAN+U+rVV10 (U = 2.5 eV on Fe) fit to collinear orders' energies, with a classical Monte Carlo", "program": "The DFT code and UppASD 6.0.2", "known_error": "On oxides and fluorides with a U it was mostly too low, and came within a quarter of the measured ordering temperature for 7 of 9 in our first test but only 1 of 11 in a second, where it gave 0.1 to 2 times the measured one, and it was far too high for a ferromagnetic iodide."}, "notes": ["These values belong to the calculated collinear order, which may well not be the real one, and another order would have others.", "The couplings are from the energies of collinear orders, with the relaxed crystal held. 16 runs were made, in cells of up to 36 atoms. The k-meshes have 16 to 30 points.", "The Curie–Weiss temperature is much rougher than an ordering temperature, and can have the wrong sign where couplings compete.", "A coupling's neighbours are the number of such pairs that an atom of its first site has, on average.", "With the same couplings, quantum spins S would have mean-field and Curie–Weiss temperatures (S + 1)/S times as large as these classical ones.", "With a U the couplings and magnons may still be too strong. Classical spins order too low, which can hide that in the temperature.", "The values leave out spin–orbit coupling.", "The remaining notes are on the crystal's structure and ground state.", "In our tests on five chlorides and bromides, the gap in r²SCAN with a U was up to 1.5 eV too narrow.", "With spin–orbit coupling a gap in r²SCAN+U+rVV10 is usually too narrow, so it needn't be nearer the real one than the gap without.", "r²SCAN+U+rVV10 can choose the wrong magnetic order, or give one to a crystal that really has none."], "caution": "Some of these results are doubtful; see the notes after them.", "values": {"neel_temperature_K": null, "mean_field_temperature_K": null, "curie_weiss_temperature_K": 510, "model_keeps_the_order": null, "magnon_bandwidth_meV": null, "mean_spins_with_what_they_induce_μB": {"Fe": 4.5}, "chief_couplings": [{"pair": "Fe–Fe", "distance_Å": 3.05, "neighbours": 1, "spins": "parallel", "J_meV": 144.4}, {"pair": "Fe–Fe", "distance_Å": 6.57, "neighbours": 1, "spins": "parallel", "J_meV": -50.3}, {"pair": "Fe–Fe", "distance_Å": 7.1, "neighbours": 2, "spins": "opposed", "J_meV": -6.7}, {"pair": "Fe–Fe", "distance_Å": 7.23, "neighbours": 2, "spins": "parallel", "J_meV": 25.5}]}, "structure": {"cell": {"a": 10.388, "b": 10.056, "c": 14.133, "beta": 110.86}, "sites": [["Li", "4e", 0, 0.1943, 0.25], ["Fe", "8f", 0.2296, 0.1402, 0.9214], ["I", "8f", 0.0547, 0.3331, 0.9116], ["I", "8f", 0.1254, 0.0869, 0.4373], ["I", "8f", 0.2091, 0.365, 0.2401]], "relaxed_in": "r²SCAN+U+rVV10 (U = 2.5 eV on Fe)", "starting_structure": "a calculated one from the Alexandria database"}, "ground_state": {"method": "r²SCAN+U+rVV10", "program": "dft", "energy_above_hull_meV_per_atom": 81, "magnetic_order": "antiferromagnetic"}, "notes_on_the_results": {"notes": ["Those differ slightly, which adds to the error of any difference between the runs, and can by itself fail a check.", "They are fitted to E = −Σ J e·e over pairs of unit vectors, so a positive J favours parallel spins. There are 7 couplings, out to 7.2 Å, which take in those of longer bonds. Of the couplings, 3 are too small to tell from none, and taken as none. The fit misses the energies by 6.7 meV per spin, where those energies span 220 meV per spin. So large a misfit could hide weak couplings that matter, so the results are rough.", "All of one atom's couplings add up to: Fe +159 meV. In such a sum each counts as positive where it favours this order. In the model, parallel spins lie 13 meV per spin above this order, with the structure held.", "Cooled in UppASD, the model ends in a spiral or canted state, 4.1 meV per spin below this order. That gain is 4.9% of the cooled state's energy. In that state the Fe–Fe pairs at 6.57 Å that are parallel in this order have a mean cosine of −0.18, and the Fe–Fe pairs at 7.23 Å that are parallel in this order have a mean cosine of +0.17. The gain is under twice what the fit misses its own energies by, so it doesn't show which state is really lower.", "In a classical Monte Carlo (UppASD) the cooled state orders at 94 K, against 643 K in mean field. Since that state isn't the collinear order that was calculated, neither of its temperatures is given as a value.", "The remaining notes are on the crystal's structure and ground state.", "The crystal's relaxation moved far from the starting structure.", "The ground state's band edges weren't searched for again with spin–orbit coupling, so its gap with that may be too wide."]}, "run_times": {"this_property": ["r²SCAN+U+rVV10 single point, 14 runs (spin-polarised): from 36 s (18 atoms, 30 k-points) to 8.6 min (36 atoms, 16 k-points) on 16 vCPUs (Intel Xeon), summing to 28 min.", "r²SCAN+U+rVV10 single point, 2 runs (36 atoms, 18 k-points, spin-polarised): 20 to 47 min each on 16 vCPUs (Intel Xeon).", "UppASD, classical Heisenberg Monte Carlo temperature scan with the model's ground state (4 spins and 12 couplings per cell, supercells of some thousands of spins): 75 s on 16 vCPUs (AMD EPYC).", "Together these used 26 vCPU-hours."]}}